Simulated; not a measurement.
{"formula": "Zr2CuAs", "space_group": "P2_1/m", "property": "orbital make-up of the electronic states", "method": {"name": "r²SCAN, with Löwdin's projections of the states", "program": "our DFT code", "known_error": "In our tests on 61 crystals, our DFT code and VASP agreed within 0.05 eV on a centre and 1 point on a share nine times in ten, but another choice of orbitals often changes a share by 10 to 60% of itself, and typically moves a centre by 0.1 eV, or by 0.3 for an early metal's d and 0.7 for a metal's p."}, "notes": ["Our DFT code projects the states on free atoms' orbitals, made orthogonal by Löwdin's method, and our own script averages over energy, so counts and shares are approximate.", "A shell's centre is the mean energy of the middle 80% of its filled states, over all its element's atoms, and its marks are the means around their 10% and 90% points. Its count includes its share of the bonds, so a formally empty shell has one too.", "Energies are from the Fermi level, and states are counted down to −12 eV, or −17 for Zr 4d, As 4s and As 4p. A shell may have gaps between its marks, so its centre is a mean and needn't be a level. Weight in a distant band can pull a mark far out, and the centre too.", "Densities of states are of both spins, and are converged to about 5%, except beside narrow peaks and in dips. Those at the Fermi level are averaged over about 0.1 eV, so beside a steep edge they take in its tail.", "The rest of the states lies in shells that aren't named, such as most elements' outer s, or in no orbital, as between the atoms. Most metals' empty p shells aren't projected on, so their neighbours' counts and shares take in part of that weight."], "values": {"filled_shells": {"Zr 4d": {"electrons_per_atom": 3.2, "centre_eV": -1.91, "lower_mark_eV": -5.6, "upper_mark_eV": -0.3}, "Cu 3d": {"electrons_per_atom": 9.6, "centre_eV": -3.59, "lower_mark_eV": -4.6, "upper_mark_eV": -2.5}, "As 4s": {"electrons_per_atom": 1.5, "centre_eV": -12.08, "lower_mark_eV": -12.5, "upper_mark_eV": -8.3}, "As 4p": {"electrons_per_atom": 3.8, "centre_eV": -4.12, "lower_mark_eV": -6.0, "upper_mark_eV": -1.7}}, "states_at_the_fermi_level_per_eV_per_atom": 0.66, "mean_states_per_eV_per_atom_in_ranges_from_the_fermi_level": {"−1.5 to 0 eV": 0.72, "−0.3 to 0 eV": 0.77, "0 to 0.3 eV": 0.57, "0 to 1.5 eV": 0.43}, "shares_at_the_fermi_level_percent": {"Zr 4d": 81, "Cu 3d": 7, "As 4p": 3, "the rest": 9}, "states_at_the_fermi_level_per_eV_per_atom_of_its_element": {"Zr 4d": 1.07, "Cu 3d": 0.18, "As 4s": 0.01, "As 4p": 0.073}}, "structure": {"cell": {"a": 5.368, "b": 3.741, "c": 7.663, "beta": 110.41}, "sites": [["Zr", "2e", 0.206, 0.25, 0.4294], ["Zr", "2e", 0.2081, 0.25, 0.9258], ["Cu", "2e", 0.6569, 0.25, 0.289], ["As", "2e", 0.653, 0.25, 0.7893]], "relaxed_in": "r²SCAN", "starting_structure": "a calculated one from the Alexandria database"}, "ground_state": {"method": "r²SCAN", "program": "our DFT code", "energy_above_hull_meV_per_atom": 18, "magnetic_order": "none"}, "notes_on_the_results": {"notes": ["Within 1.5 eV of the Fermi level the density of states, per eV and atom and averaged over about 0.1 eV, is highest (1.10) at −0.70 eV. It stays above half of that from −1.13 to +0.18 eV. Within 1.5 eV of the Fermi level it is lowest (0.23) at −1.30 eV."]}, "run_times": {"this_property": ["Our DFT code, r²SCAN single point with density of states (8 atoms, 350 k-points, 2,106-point k-mesh for the density of states): 34 s on 16 vCPUs (AMD EPYC)."]}}